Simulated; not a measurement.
{"film": "amorphous InGaZnO₄ (cooled at 3 K/ps)", "defect": "one added H", "method": "Plane-wave PAW DFT in VASP 6.6.1, with the potentials In_d, Ga_d_GW, Zn, O and H, at 450 eV, in a periodic amorphous cell of about 72 metal atoms, made self-consistent at the one k-point (¼, ¼, ¼). Each run begins with a rough one in PBEsol, which in a charged cell gives a BRMIX warning, as it starts from neutral atoms. Every run is a single point at a structure that r²SCAN relaxed in our DFT code, in a cell that a learned potential had quenched. A defect's structure is a minimum from a search about one site. It needn't be the lowest there, nor its charge the stable one. The cell has one defect for about 100 O, and a uniform background cancels any charge. Its O are matched to the perfect film's by the least movement, which also names any vacant site, and a distance from the defect is from the nearest of that site and its H. The O K edge is the absorption of X-rays by one O's 1s electron, in the dipole approximation, as the mean of three polarisations. The cell is made self-consistent, without spin, with a whole 1s electron or half of one taken from that O and from the cell, in the meta-GGA r²SCAN or LAK. With that density held, the empty levels are found at four special k-points. A line's energy is its level, plus the cost in total energy of the whole hole in the same functional, plus one constant for each method, which puts crystalline ZnO's highest peak at 537.6 eV, the median of seven published spectra, which span 1.1 eV. Lines are Gaussians, 1 eV wide at half height, and there are no vibrations or excitations of a second electron. Everything is for 528 to 548 eV. The edge is where the cross-section first reaches 0.25 Mb, the mean energy is weighted by it, and a peak is a maximum that stands out by 3% of the highest. An initial-state shift is the depth of r²SCAN's 1s level with no hole, less the mean in the perfect cell. For that, the levels of the half of the atoms that lie furthest from the defect are aligned with the perfect cell's. The O is the hydroxyl's, or at a vacancy the one within 4 Å whose level the vacancy changes most, up or down. It's compared with the O at the same site of the perfect film. A film's spectrum would be the mean over all its O. The initial-state shifts aren't corrected for the charged defect's periodic images or background. In, Ga and Zn count as bonded to O within 2.65, 2.35 and 2.5 Å, and to H within 2.45, 2.2 and 2.25, and H to O within 1.3.", "film's_making": "The film is modelled by 8 cubic, periodic and stoichiometric cells of 168 atoms, with no surface and no hydrogen of their own. A learned potential cooled each from a melt, at 3 K/ps from 1,900 to 700 K, at no pressure. r²SCAN relaxed the cells to zero pressure, though a cube keeps a shear stress of about 1 GPa, and aged them: it put a vacancy (neutral, and +2) or a proton at each O, or a hydride beside each metal atom, relaxed, undid that and relaxed again, and kept any form that was over 0.04 eV lower with no O–O or metal–metal bond. A wider search can still find lower ones. A sputtered or ALD film isn't made so, and its structure may differ.", "known_errors": "At three sites in r²SCAN with a whole hole, a 3×3×3 mesh in place of the four k-points changed the cross-section by 1% on average, and moved the edge and peaks by at most 0.1 eV, though a faint peak can come or go. No larger cell was tried, and no second code has repeated a spectrum.", "lab_check": "Six measured peaks of crystalline β-Ga₂O₃, In₂O₃ and Mg(OH)₂ were compared with our nearest ones. On the scale that we had fixed beforehand, from the highest peaks of ZnO and MgO, r²SCAN's with a whole hole were 1.0 eV off on average, or 30% of the peaks' spacing, which misses our bar of 15%. That matched different peaks of MgO, so after seeing the spectra we set the scale here on ZnO alone. On it the miss is 0.5 eV (15%) with a whole hole in either functional, which is no fresh test. Half a hole does as well on the oxides, but gives no separate first peak in the hydroxide. The heights weren't checked, and we found no measured spectrum of a film like these or of a defect.", "series": "O K edges: added H atoms in amorphous InGaZnO₄ (cooled at 3 K/ps)", "cell": {"name": "cell 6, site 148", "atoms_with_no_defect": "In24 Ga24 Zn24 O96", "side_Å": 12.9, "film's_density_g/cm³": 5.88}, "charge": "+1", "hydrogen_is": "a hydroxyl", "atoms_within_4_Å_of_the_defect_or_described_below,_by_their_numbers_in_this_cell,_xyz_in_Å": "H 168: 0.00 0.00 0.00; O 79: 0.09 -0.93 0.30; O 117: 0.07 1.93 -0.30; Ga 38: 1.62 -1.79 -0.27; Zn 60: -1.19 -1.31 1.82; O 145: -1.04 0.88 2.26; In 18: 0.56 2.16 1.79; Zn 56: 1.91 2.14 -1.00; O 108: 3.14 -0.80 0.30; Ga 37: -1.45 2.92 -0.51; O 127: 2.51 2.03 0.82; O 150: 1.69 0.45 2.88; O 162: -2.13 -2.15 -1.69; Ga 27: 3.06 0.53 1.66; O 115: 2.19 -1.92 -1.99; Zn 62: -2.97 1.03 1.69; O 151: -3.15 -0.84 1.45; O 148: 2.53 0.98 -2.41; Ga 26: -3.19 -1.75 -0.16; O 98: -2.00 2.09 -2.27; O 128: -1.99 -3.06 0.76; O 149: 1.46 -3.50 0.40; O 142: -3.03 2.36 0.32", "O": "atom 79", "is": "a hydroxyl's O", "neighbours_(and_how_many_O_each_metal_has)": "Ga at 1.84 Å (4 O), Zn at 2.02 Å (5 O); H at 0.983 Å", "from_the_defect_Å": 0.98, "in_the_perfect_film": "Ga at 1.81 Å (4 O), Zn at 1.97 Å (4 O), Zn at 2.04 Å (5 O)", "moved_from_there_Å": 0.38, "initial-state_shift_in_r²SCAN_eV": 0.93, "of_which_the_change_from_the_perfect_film_eV": 1.22, "absorption_in_the_perfect_film": {"cross-section_in_Mb_at_every_0.5_eV_from_528_eV": {"r²SCAN, whole hole": "0.00 0.00 0.00 0.00 0.01 0.04 0.11 0.20 0.32 0.57 0.87 0.97 0.98 0.93 0.78 0.73 0.70 0.65 0.64 0.63 0.62 0.60 0.58 0.55 0.54 0.58 0.62 0.59 0.55 0.51 0.45 0.41 0.38 0.38 0.39 0.36 0.31 0.27 0.24 0.26 0.29", "r²SCAN, half a hole": "0.00 0.00 0.00 0.00 0.02 0.07 0.13 0.19 0.29 0.48 0.67 0.84 1.06 1.08 0.91 0.81 0.77 0.78 0.79 0.83 0.82 0.76 0.69 0.65 0.67 0.72 0.73 0.73 0.74 0.67 0.58 0.51 0.49 0.50 0.47 0.40 0.35 0.31 0.29 0.31 0.35", "LAK, whole hole": "0.00 0.00 0.00 0.00 0.01 0.06 0.13 0.22 0.36 0.65 0.93 0.96 0.94 0.86 0.72 0.68 0.67 0.63 0.62 0.61 0.60 0.59 0.57 0.54 0.52 0.56 0.61 0.58 0.52 0.48 0.43 0.40 0.37 0.36 0.37 0.34 0.29 0.26 0.24 0.25 0.30"}, "peaks_in_eV_(and_Mb)": {"r²SCAN, whole hole": "534.0 (0.98), 541.0 (0.62)", "r²SCAN, half a hole": "534.3 (1.11), 537.7 (0.83), 541.8 (0.74)", "LAK, whole hole": "533.2 (0.97), 541.1 (0.61)"}, "edge_eV": {"r²SCAN, whole hole": 531.72, "r²SCAN, half a hole": 531.84, "LAK, whole hole": 531.62}, "mean_energy_eV": {"r²SCAN, whole hole": 538.4, "r²SCAN, half a hole": 538.75, "LAK, whole hole": 538.3}}, "absorption_with_the_defect": {"cross-section_in_Mb_at_every_0.5_eV_from_528_eV": {"r²SCAN, whole hole": "0.00 0.00 0.00 0.00 0.00 0.00 0.00 0.00 0.01 0.03 0.08 0.16 0.26 0.46 0.76 0.92 1.11 1.31 1.39 1.31 1.09 0.98 0.90 0.73 0.71 0.71 0.60 0.52 0.51 0.52 0.46 0.41 0.43 0.47 0.51 0.50 0.43 0.39 0.38 0.37 0.33", "r²SCAN, half a hole": "0.00 0.00 0.00 0.00 0.00 0.00 0.00 0.00 0.01 0.04 0.09 0.13 0.19 0.33 0.49 0.62 0.83 0.99 1.06 1.03 0.97 1.02 1.07 1.02 1.06 1.09 0.98 0.84 0.79 0.71 0.59 0.56 0.63 0.70 0.68 0.58 0.51 0.49 0.48 0.44 0.37", "LAK, whole hole": "0.00 0.00 0.00 0.00 0.00 0.00 0.00 0.00 0.01 0.03 0.08 0.16 0.26 0.48 0.81 0.98 1.16 1.34 1.36 1.26 1.04 0.90 0.85 0.72 0.69 0.69 0.59 0.50 0.49 0.51 0.47 0.41 0.41 0.44 0.49 0.49 0.44 0.39 0.37 0.35 0.32"}, "peaks_in_eV_(and_Mb)": {"r²SCAN, whole hole": "537.0 (1.40), 545.2 (0.52)", "r²SCAN, half a hole": "537.1 (1.06), 538.9 (1.08), 540.4 (1.09), 544.6 (0.71)", "LAK, whole hole": "536.9 (1.36), 545.3 (0.50)"}, "edge_eV": {"r²SCAN, whole hole": 533.95, "r²SCAN, half a hole": 534.24, "LAK, whole hole": 533.94}, "mean_energy_eV": {"r²SCAN, whole hole": 539.63, "r²SCAN, half a hole": 540.43, "LAK, whole hole": 539.57}}, "change_from_the_perfect_film_eV": {"edge": {"r²SCAN, whole hole": 2.23, "r²SCAN, half a hole": 2.4, "LAK, whole hole": 2.32}, "mean energy": {"r²SCAN, whole hole": 1.23, "r²SCAN, half a hole": 1.68, "LAK, whole hole": 1.27}}, "run_times": ["r²SCAN ground state, with core levels and field gradients, in VASP, 2 runs (168 to 169 atoms): 799 to 802 s each on 16 vCPUs (AMD EPYC).", "r²SCAN single point with a core hole, and its absorption at that density, in VASP, 2 runs (168 to 169 atoms): 1,425 to 2,423 s each on 16 vCPUs (AMD EPYC).", "r²SCAN single point with half a core hole, and its absorption at that density, in VASP, 2 runs (168 to 169 atoms): 1,810 to 2,609 s each on 16 vCPUs (AMD EPYC).", "LAK single point with a core hole, and its absorption at that density, in VASP, 2 runs (168 to 169 atoms): 1,655 to 3,582 s each on 16 vCPUs (AMD EPYC, Intel Xeon).", "LAK ground state, with core levels and field gradients, in VASP, 2 runs (168 to 169 atoms): 1,297 to 1,612 s each on 16 vCPUs (AMD EPYC)."]}